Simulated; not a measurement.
{"formula": "Na2Ca3B5O8(SO4)2(OH)2Cl", "space_group": "C2/c", "property": "lattice thermal conductivity", "of": {"temperature_K": 300}, "method": {"name": "the phonons' Boltzmann equation with three-phonon, four-phonon and isotope scattering, and wave-like tunnelling between branches, on forces from r²SCAN", "program": "The DFT code, and phono3py 4.13, with our own scripts for the force constants, the four-phonon rates and the isotopes' scattering", "known_error": "In our test of r²SCAN near 300 K on 44 crystals that are bonded in three dimensions, it lay typically 13% above single crystals' measured values and 50% above polycrystals', and one in ten was off by a factor of 2. None of those was a metal or a magnet, or held hydrogen. Our first tests had four-phonon rates from the quartic constants alone. With this record's method, on r²SCAN's or r²SCAN+rVV10's forces from the DFT code, 68 crystals' conductivities near 300 K lay a median of 12% above their measured values, and missed them by a factor of 1.3 on average. Most of those have no molecular ion."}, "notes": ["The conductivity is a mean over directions, for the perfect lattice as it is at 0 K, whether or not that survives to this temperature.", "The force constants were fitted to the forces in 70 randomly displaced supercells, with Born charges found by perturbation theory with r²SCAN.", "The strongest bonds set the cubic forces' share, which says little of a loosely held atom.", "The carriers' medians are weighted by the heat that each mode carries, and that of the free path needn't be the product of the other two. These medians follow whichever modes still carry the heat, so more scattering can raise them.", "Branches are counted from the lowest at each wavevector.", "The phonons' mesh has 90 wavevectors, and a listed mode's share of the heat is that of all its equivalent wavevectors together. The modes nearest Γ also stand for the longer waves that the mesh misses, so their shares, and those of the lowest frequencies, depend on the mesh.", "Tunnelling between branches is in the conductivity, and is left out of the shares of the heat and of the medians.", "Hydrogen's zero-point motion is large, and its effect on the force constants is left out. In our test, r²SCAN gave LiH 1.5 times its measured conductivity, and NaH 3 times a pressed pellet's.", "An element's sites are numbered in the order in which the structure lists them.", "Wavevectors q are in the reciprocal axes of the conventional cell.", "The remaining notes are on the crystal's structure and ground state.", "The gap in r²SCAN is typically 20 to 30% too narrow, by our tests."], "structure": {"cell": {"a": 10.088, "b": 7.825, "c": 18.704, "beta": 92.82}, "sites": [["Na", "8f", 0.157, 0.2775, 0.0764], ["Ca", "4e", 0, 0.3928, 0.25], ["Ca", "8f", 0.0879, 0.2595, 0.5975], ["H", "8f", 0.1523, 0.0551, 0.423], ["B", "4e", 0, 0.8067, 0.25], ["B", "8f", 0.1658, 0.0137, 0.8175], ["B", "8f", 0.2397, 0.2694, 0.7496], ["S", "8f", 0.1376, 0.477, 0.4223], ["Cl", "4a", 0, 0, 0], ["O", "8f", 0.0128, 0.4548, 0.3759], ["O", "8f", 0.0397, 0.1017, 0.8151], ["O", "8f", 0.1105, 0.3114, 0.7297], ["O", "8f", 0.1352, 0.345, 0.9499], ["O", "8f", 0.1383, 0.3542, 0.4809], ["O", "8f", 0.154, 0.1425, 0.2725], ["O", "8f", 0.22, 0.0338, 0.3891], ["O", "8f", 0.2291, 0.3709, 0.2096], ["O", "8f", 0.2471, 0.0446, 0.6223]], "relaxed_in": "r²SCAN", "starting_structure": "a calculated one from the Materials Project"}, "values": {"conductivity_W_per_m_K": 1.4, "conductivity_by_axis_W_per_m_K": {"a": 1.7, "b": 1.4, "c": 1.2}, "isotopically_pure_conductivity_W_per_m_K": 1.5, "conductivity_in_100_nm_grains_W_per_m_K": 1.3, "conductivity_by_axis_within_one_100_nm_grain_W_per_m_K": {"a": 1.6, "b": 1.3, "c": 1.0}, "frequency_below_which_heat_is_carried_in_100_nm_grains_cm-1": {"50%": 70, "90%": 455}, "percent_of_heat_by_the_lowest_three_branches_in_100_nm_grains": 43, "lattice_thermal_diffusivity_mm2_per_s": 0.65, "isochoric_heat_capacity_MJ_per_m3_K": 2.23, "heat_carriers": {"median_free_path_nm": 9.2, "median_speed_km_per_s": 3.0, "median_lifetime_ps": 3.0, "percent_of_heat_capacity_that_carries_half_the_heat": 0.54}, "frequency_below_which_heat_is_carried_cm-1": {"50%": 58, "90%": 431}, "percent_of_heat_by_frequency_cm-1": {"0 to 100": 70, "100 to 200": 13, "200 to 300": 4, "300 to 400": 2, "400 to 500": 4, "500 to 600": 2, "600 to 700": 2, "over 700": 3}, "percent_of_heat_by_branch": {"1": 17, "2": 22, "3": 10, "4": 4, "5": 6, "6": 2, "7 to 198": 39}, "modes_that_carry_the_most_heat": [{"branch": 2, "at": "q = (0, 0, 1/3)", "equivalent_wavevectors": 2, "frequency_cm-1": 21, "speed_km_per_s": 3.6, "lifetime_ps": 29, "percent_of_heat": 6.0}, {"branch": 2, "at": "q = (0, 1/5, 0)", "equivalent_wavevectors": 2, "frequency_cm-1": 38, "speed_km_per_s": 4.2, "lifetime_ps": 8.8, "percent_of_heat": 4.0}, {"branch": 3, "at": "q = (0, 0, 1/3)", "equivalent_wavevectors": 2, "frequency_cm-1": 36, "speed_km_per_s": 5.6, "lifetime_ps": 7.6, "percent_of_heat": 3.9}, {"branch": 1, "at": "q = (0, 1/5, 1/3)", "equivalent_wavevectors": 4, "frequency_cm-1": 38, "speed_km_per_s": 3.5, "lifetime_ps": 6.7, "percent_of_heat": 3.5}, {"branch": 2, "at": "q = (0, 1/5, 1/3)", "equivalent_wavevectors": 4, "frequency_cm-1": 43, "speed_km_per_s": 3.8, "lifetime_ps": 5.4, "percent_of_heat": 3.4}, {"branch": 1, "at": "q = (0, 0, 1/3)", "equivalent_wavevectors": 2, "frequency_cm-1": 20, "speed_km_per_s": 3.3, "lifetime_ps": 19, "percent_of_heat": 3.3}, {"branch": 3, "at": "q = (0, 1/5, 0)", "equivalent_wavevectors": 2, "frequency_cm-1": 49, "speed_km_per_s": 5.1, "lifetime_ps": 4.4, "percent_of_heat": 3.0}, {"branch": 2, "at": "q = (1/3, 1/5, 0)", "equivalent_wavevectors": 4, "frequency_cm-1": 52, "speed_km_per_s": 3.1, "lifetime_ps": 5.5, "percent_of_heat": 2.7}], "heat_capacity_weighted_anharmonic_linewidth_percent_of_frequency": 3.4, "cubic_forces_at_classical_thermal_displacements_percent_of_harmonic": 13, "four_phonon_percent_of_heat_carrying_phonons_scattering": 13, "tunnelling_percent_of_conductivity": 40}, "ground_state": {"method": "r²SCAN", "program": "dft", "energy_above_hull_meV_per_atom": 0, "magnetic_order": "none"}, "notes_on_the_results": {"notes": ["The isotopes' scattering is by Tamura's formula, with each atom's density of modes from our own sum over 5,050 wavevectors, in place of phono3py's widths.", "The four-phonon rates are our own sum of the golden rule. Beside the quartic constants, their amplitude has the cubic ones in second order, which cancel much of the quartic term where stiff bonds swing.", "Resonances, which the three-phonon rates already count, are subtracted from the four-phonon ones, and a rate that then falls below zero is set to zero.", "The conductivity may not be converged, since the mesh of phonons has only 90 wavevectors.", "The value along b is rough, since in the relaxation-time approximation it changes by 32% between a coarser mesh of phonons and this one.", "The conductivity would be 10% higher without four-phonon scattering, and unchanged in the relaxation-time approximation.", "Our own correction for the longest sound waves, which phono3py's mesh samples poorly, gives 10% of the conductivity.", "The grains' walls are taken to scatter every phonon. The conductivity in grains includes 0.57 W/(m K) of tunnelling, which was calculated again with the walls' scattering added to the modes' widths. The values by axis within one grain include tunnelling.", "Tunnelling isn't calculated again for the mean values without four-phonon scattering and with one isotope of each element, but is held at 0.57 W/(m K).", "By the fitted force constants, the lowest optical mode at Γ is 52 cm⁻¹, moving the atoms mostly along b, with 53% of its kinetic energy on O (10% on O6 and 10% on O8), 21% on Ca (13% on Ca1) and 16% on B; and the lowest mode of the waves that double the cell, at q = (0, 0, 1/2), is 29 cm⁻¹, moving the atoms mostly along b, with 48% of its kinetic energy on O and 20% on Ca (12% on Ca2). Under 40 cm⁻¹ the fit can be off by tens of cm⁻¹, and can hide a weak instability. A mode can be low because its atoms are heavy, so these shares needn't show which atom is held most loosely.", "A separate calculation of its harmonic spectrum, by frozen waves, found no imaginary mode at its own wavevectors."]}, "run_times": {"this_property": ["Drawing of randomly displaced supercells: 13 s on 4 vCPUs (AMD EPYC).", "r²SCAN single point, 74 runs: from 17 s (198 atoms, 2 k-points) to 1.8 min (330 atoms, 3 k-points) on 16 vCPUs, summing to 57 min.", "r²SCAN DFPT permittivity and Born charges with their ground state (66 atoms, 16 k-points, further k-points of its own for the field's response): 95 s on 16 vCPUs (Intel Xeon).", "phono3py and our own script, phonon Boltzmann transport with three-phonon scattering and randomly sampled four-phonon processes, after a fit of force constants to given forces (66 atoms, 90 three-phonon q-points): 82 min on 60 vCPUs (AMD EPYC).", "Together these used 97 vCPU-hours."]}}